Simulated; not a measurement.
{"formula": "SrAl2As2", "space_group": "R-3m", "property": "dielectric response", "method": {"name": "r²SCAN perturbation theory for the field, and r²SCAN+rVV10 finite displacements for the vibrations, at 0 K", "program": "dft", "known_error": "In our tests against measurements, in r²SCAN, electronic permittivities of main-group and closed-shell compounds were typically 4% too high (65 crystals), and static ones under 20 were 4% off (85, mostly measured at room temperature)."}, "notes": ["In our tests on crystals that have gaps under 1.5 eV and no Pb or Bi, the electronic permittivity was up to 40% off.", "The indices and the reflectance, at normal incidence, hold well below the gap and above the vibrations, and the polarisability is by Clausius and Mossotti's relation. A single permittivity is a mean over directions, and the single index and the reflectance follow from the mean electronic permittivity. The principal indices are listed lowest first, and the birefringence is their spread.", "Tensors have x along a and y in the plane of a and b, and a Born tensor is that of the atom at its site's listed position, with a row for each direction of the field.", "The listed frequencies are harmonic, at Γ and transverse, with each degenerate set given once. Stability away from Γ wasn't calculated."], "caution": "Some of these results are doubtful; see the notes after them.", "structure": {"cell": {"a": 4.035, "c": 26.136}, "sites": [["Sr", "3a", 0, 0, 0], ["Al", "6c", 0, 0, 0.4511], ["As", "6c", 0, 0, 0.2538]], "relaxed_in": "r²SCAN+rVV10", "starting_structure": "a calculated one from the Alexandria database"}, "values": {"static_permittivity": 14.1, "electronic_permittivity": 9.81, "ionic_permittivity": 4.28, "refractive_index": 3.13, "principal_refractive_indices": [3.097, 3.097, 3.199], "birefringence": 0.101, "reflectance_below_the_gap": 0.266, "electronic_polarisability_Å3_per_formula_unit": 21.9, "static_permittivity_tensor": [[13.5, 0, 0], [0, 13.5, 0], [0, 0, 15.2]], "electronic_permittivity_tensor": [[9.59, 0, 0], [0, 9.59, 0], [0, 0, 10.2]], "born_charges_e": [{"site": "Sr", "mean": 2.48, "tensor": [[2.03, 0, 0], [0, 2.03, 0], [0, 0, 3.37]]}, {"site": "Al", "mean": 1.67, "tensor": [[2.0, 0, 0], [0, 2.0, 0], [0, 0, 1.0]]}, {"site": "As", "mean": -2.91, "tensor": [[-3.02, 0, 0], [0, -3.02, 0], [0, 0, -2.68]]}], "infrared_active_frequencies_cm-1": [117, 161, 270, 283], "permittivity_that_each_adds": [0.82, 1.43, 0.22, 1.81], "other_optical_frequencies_cm-1": [91, 150, 280, 430], "highest_polar_longitudinal_frequency_cm-1": 322}, "ground_state": {"method": "r²SCAN+rVV10", "program": "dft", "energy_above_hull_meV_per_atom": 47, "magnetic_order": "none"}, "notes_on_the_results": {"notes": ["The least direct gap is only 1.09 eV in r²SCAN+rVV10, whose gaps are usually too narrow, so the electronic permittivity and the figures that grow with it may be too large. In our tests r²SCAN's ε∞ was 7% above measurement in GaAs, but 29% in Cu₂O, whose band edge has d states.", "Of the 4.28 that the ions add to the mean permittivity, 1.81 comes from the vibration at 283 cm⁻¹ (kinetic energy 70% Al and 30% As), 1.43 from that at 161 cm⁻¹ (66% Sr and 33% As) and 0.82 from that at 117 cm⁻¹ (70% Sr, 19% As and 12% Al). The polar vibrations' mean frequency, weighted by what each adds and taken over inverse squares, is 175 cm⁻¹.", "The lowest optical vibration's kinetic energy is 71% As and 29% Al, and the highest one's 97% Al.", "The structure's symmetry forbids piezoelectricity.", "The remaining notes are on the crystal's structure and ground state.", "Another structure of this formula, one built by analogy with a form of SrGa₂As₂, in space group P2/m, lies 7 meV per atom below the crystal.", "In r²SCAN+rVV10, a gap as narrow as this crystal's is often half the real one, or less."]}, "run_times": {"this_property": ["r²SCAN+rVV10 finite-difference Γ-point phonons with their ground state (5 atoms, 242 k-points): 18 s on 16 vCPUs (Intel Xeon).", "r²SCAN DFPT permittivity and Born charges with their ground state (5 atoms, 242 k-points, 1,323-point k-mesh for the density and further k-points of its own for the field's response): 54 s on 16 vCPUs (Intel Xeon).", "Together these used 19 vCPU-minutes."]}}